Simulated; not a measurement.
{"formula": "CsNdS2", "space_group": "P6_3/mmc", "property": "electric field gradients and quadrupole couplings", "method": {"name": "r²SCAN+rVV10", "program": "our DFT code", "known_error": "In our tests on 74 crystals, 83 quadrupole couplings of various elements lay typically 10% from the measured ones, and within 25% four times in five, though small ones can be far off."}, "notes": ["The gradients are for atoms at rest. Vzz is the tensor's principal value of largest size. A coupling is the size of eQVzz/h, for the isotope's tabulated quadrupole moment Q (Stone, IAEA, INDC(NDS)-0833, 2021).", "Any hyperfine field from the 4f moments of Nd is left out.", "The remaining notes are on the crystal's structure and ground state.", "Nd is calculated as trivalent, with its 4f electrons held in the core, so their moment and levels are left out. Its PAW file is pslibrary's, regenerated with an added f projector that was set by agreement with VASP.", "The gap in r²SCAN+rVV10 is usually too narrow, but the 4f levels that are left out, above all Pr's and Tb's, can really lie inside a wide gap, and make the real one narrower still."], "values": {"sites": {"Cs": {"Vzz_1e21_V_per_m2": -15.5, "asymmetry": 0.0, "isotope": "133Cs", "quadrupole_coupling_size_MHz": 1.29, "highest_NQR_line_MHz": 0.276}, "Nd": {"Vzz_1e21_V_per_m2": null}, "S": {"Vzz_1e21_V_per_m2": 0.016, "asymmetry": 0.0, "Vzz_axis": "along c", "isotope": "33S", "quadrupole_coupling_size_MHz": 0.027, "highest_NQR_line_MHz": 0.014}}}, "structure": {"cell": {"a": 4.204, "c": 16.089}, "sites": [["Cs", "2c", "1/3", "2/3", 0.25], ["Nd", "2a", 0, 0, 0], ["S", "4f", "1/3", "2/3", 0.5946]], "relaxed_in": "r²SCAN+rVV10", "starting_structure": "a calculated one from the Materials Project"}, "ground_state": {"method": "r²SCAN+rVV10", "program": "our DFT code", "energy_above_hull_meV_per_atom": 0, "magnetic_order_without_4f_moments": "none"}, "notes_on_the_results": {"notes": ["In 10²¹ V/m², Vzz comes out as +4.79 (asymmetry 0.00) at Nd. That isn't given as a value, since the 4f electrons are frozen as a round shell, which leaves out their own gradient.", "By Löwdin's projections, S's p orbital along the axis of Vzz holds 1.59 electrons, and the two across it 1.60 each on average. These counts move charge from anions to cations, so they compare only between sites with like neighbours, and to about 0.03 electron. In our tests an imbalance of under 0.2 electron followed the gradient poorly."]}, "run_times": {"this_property": ["Our DFT code, r²SCAN+rVV10 single point with electric field gradients (8 atoms, 243 k-points): 12 s on 4 vCPUs (AMD EPYC).", "Our DFT code, r²SCAN+rVV10 single point (8 atoms, 243 k-points): 18 s on 4 vCPUs (AMD EPYC).", "Together these used 2.0 vCPU-minutes."]}}